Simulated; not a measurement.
{"material": "amorphous Zn₀.₉Al₀.₁O₁.₀₅ on 4H-SiC", "family": "amorphous insulators on GaN and silicon carbide", "design": {"channel": "4H-SiC", "host": "Zn", "guest": "Al", "share": 0.1, "nitrogen": 0}, "what": "band alignment of amorphous Zn₀.₉Al₀.₁O₁.₀₅ on 4H-SiC(0001)", "method": "The line-up is the mean of 10 stacks in r²SCAN, and the insulator's edges are the median of 6 vibrating cells in dielectric-dependent PBE0. All were quenched with the learned potential PET-MAD. The channel's edges are HSE06's, with spin–orbit coupling. The code is our DFT code, but for the channel's lattice and spin–orbit shift and the permittivity, which are VASP's. The interfaces are abrupt, with no interlayer. A stack has a gap if r²SCAN gives it over 0.3 eV at its one k-point. The others are averaged in, and the barriers are unsound if they are the majority. The optical permittivity is from r²SCAN in VASP.", "check_against_measurements": {"summary": "Barriers for holes were compared with 18 photoemission values from three groups, mostly of simple oxides on GaN. A change of insulator within one group's values was 0.63 eV off, against 1.03 eV for predicting no change, but among the metal oxides alone it was hardly better than predicting no change. Barriers for electrons failed the same check (1.6 eV off, no better than no change), and oxynitrides, the interface's own dipole and the other properties are unchecked.", "properties": {"barrier for holes": {"bar": "missed, with an error in a change of 0.63 eV, where 0.5 was allowed and predicting no change gives 1.03", "least_change_taken_as_resolved": "0.65 eV"}}, "failed": {"barrier for electrons": "an error in a change of 1.63 eV, against a bar of 0.50 and 1.60 for predicting no change"}}, "known_limit": "Against 12 measured cases on GaN and SiC, ten of this method's conduction edges were within about 0.8 eV, as often high as low. MgO's was about 3 eV too low, and that of an oxide of Al and Ti 1.5 eV too high. So a change in the barrier for electrons between insulators was no better than predicting none.", "caveats": ["By our own rule, a cell is partly crystallised if its cations' strongest Bragg peak is over half a perfect crystal's. Glassy ones have 0.15 to 0.4 of it, and some lie between.", "The hybrid's gaps of these glasses can miss those of real films by about 2 eV either way. Silica's is 9.9 eV against a measured 8.9 (Afanas'ev and Stesmans, 2000), and MgO's barriers on GaN are 2.3 eV for holes and 0.1 for electrons, against a measured 1.2 and 2.8 (Supardan and colleagues, 2019)."], "percent_of_stacks_with_a_gap": 100.0, "channel_gap_ev": 3.137, "values": {"electron_barrier_ev": -1.734, "hole_barrier_ev": 1.939, "insulator_gap_ev": 3.342, "density_g_cm3": 5.15, "optical_permittivity": 3.885}, "standard_errors_of_sampling": {"electron_barrier_ev": 0.091, "hole_barrier_ev": 0.102, "insulator_gap_ev": 0.079, "density_g_cm3": 0.032, "optical_permittivity": 0.058}, "partly_crystallised_but_counted_with_the_rest": {"stacks": "0 of 10", "cells_of_the_glass": "0 of 6"}, "definitions": "The barrier for holes is the channel's valence edge less the insulator's, and that for electrons is the insulator's conduction edge less the channel's. By our own rule, the glass's valence edge passes over one filled level for every 20 anions, which in oxides usually puts it 0.2 to 0.7 eV under the highest, and with nitrogen can put it further. Its conduction edge passes over up to as many empty levels that are spread over fewer than ten atoms.", "run_times": ["r²SCAN and HSE06 on the channel's crystal in our DFT code (8 atoms): 8 s on 16 vCPUs (Intel Xeon).", "melt, quench and vibrations of the glass with PET-MAD, 6 runs (131 atoms): 2,830 to 7,394 s each on 4 vCPUs (AMD EPYC).", "r²SCAN relaxation of the glass in our DFT code, 6 runs (131 atoms): 247 to 919 s each on 16 vCPUs (AMD EPYC).", "levels of the glass in our DFT code, once with HSE06 and twice with dielectric-dependent PBE0, 6 runs (131 atoms): 426 to 666 s each on 16 vCPUs (AMD EPYC).", "melt and quench of the insulator on the channel with PET-MAD, 10 runs (309 atoms): 797 to 2,002 s each on 16 vCPUs (AMD EPYC, Intel Xeon).", "r²SCAN relaxation of the stack in our DFT code, 10 runs (405 atoms): 226 to 1,114 s each on 16 vCPUs (AMD EPYC, Intel Xeon)."]}